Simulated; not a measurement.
{"formula": "Ca2Mg(PO4)2·2H2O", "space_group": "P-1", "property": "point defect", "of": {"defect": "O vacancy", "site": ["O", "2i", 0.0686, 0.9497, 0.2779]}, "method": {"name": "DD-RSH-CAM supercell at one k-point, with the atoms held where r²SCAN left them after a search in PBEsol, and corrected for its size", "program": "VASP 6.6.1, with our DFT code for the band gap and the permittivities, and pydefect 0.10.1 for the correction", "known_error": "Seven anion vacancies' levels were 0.2 eV from measured ones on average."}, "notes": ["Charges from +2 to 0 were calculated, in a supercell of 95 atoms whose images lie 10.1 Å apart. There, at one mean-value k-point, away from Γ, VASP relaxed ten defect structures with PBEsol, and then, with r²SCAN, the best at each charge that the defect held. A relaxation stops, often at its first step in the second functional, once it is predicted to gain under 4 meV more in the first or 8 meV in the second, and that gain is counted. One that runs out of steps may have up to 50 meV left. The size correction (after Kumagai and Oba) uses a static permittivity of 7.0 to 9.0 by axis. Of three sites it is on the one that is lowest at a charge of +2, by 1.79 and 2.01 eV in PBEsol. Its other charges were started only there, and on another site its levels may differ. Of the five sites that O has, only three were calculated.", "Only the nearest neighbours are listed, so longer bonds may be left out.", "In our tests on nine oxides of Zn, Cd or main-group metals, DD-RSH-CAM's gap was always wider than the measured one, by 0.7 eV on average. So this gap may be too wide, and levels may lie nearer one edge or both than is given.", "The remaining notes are on the crystal's structure and ground state.", "The gap in r²SCAN is typically 20 to 30% too narrow, by our tests."], "caution": "Some of these results are doubtful; see the notes after them.", "structure": {"cell": {"a": 5.438, "b": 5.718, "c": 6.779, "alpha": 107.44, "beta": 97.22, "gamma": 108.65}, "sites": [["Ca", "2i", 0.3479, 0.6987, 0.2391], ["Mg", "1a", 0, 0, 0], ["H", "2i", 0.0803, 0.1698, 0.6831], ["H", "2i", 0.1457, 0.1231, 0.3974], ["P", "2i", 0.3359, 0.6658, 0.7559], ["O", "2i", 0.0686, 0.9497, 0.2779], ["O", "2i", 0.1063, 0.666, 0.8719], ["O", "2i", 0.2799, 0.3769, 0.6144], ["O", "2i", 0.3655, 0.8425, 0.6244], ["O", "2i", 0.4038, 0.2543, 0.0713]], "relaxed_in": "r²SCAN", "starting_structure": "a measured one from the Crystallography Open Database"}, "values": {"host_band_gap_eV": 9.91, "stable_charges": [2, 0], "further_charges_may_be_stable": true, "transition_levels": [{"charges": "+2/0", "above_valence_band_eV": 4.6, "below_conduction_band_eV": 5.31}]}, "ground_state": {"method": "r²SCAN", "program": "our DFT code", "energy_above_hull_meV_per_atom": 0, "magnetic_order": "none"}, "notes_on_the_results": {"notes": ["VASP then ran DD-RSH-CAM on three of the defect's structures and on the perfect cell, with the atoms held. Those are the states that were stable in r²SCAN or might become so, and the hybrid hasn't tested any other charge. The valence-band top is the perfect cell's highest level, moved by r²SCAN's step from its k-point to the true top, and the gap of 9.9 eV is DD-RSH-CAM's by our DFT code. DD-RSH-CAM's share of exact exchange falls from 100% at short range to 37% at long range, which is the inverse of the crystal's electronic permittivity, and is half way between at 0.3 Å.", "As the Fermi level rises through the gap, the defect's charge goes from +2 to 0. (+2/0) lies 4.60 eV above the valence-band top and 5.31 eV below the conduction-band bottom. It takes more than one electron at once (negative U), and there the charge +1 lies 2.33 eV higher. No negative state was found to be stable in the gap.", "Counting from the valence-band top, the study from r²SCAN's energies, in HSE06's gap of 7.5 eV, has (+2/0) at 2.69 eV. That puts (+2/0) 4.78 eV below HSE06's conduction-band bottom.", "At a charge of +2, one H atom nearby moves 1.6 Å away from the site, and then has 1 O at 1.02 Å, while one other H atom moves 1.5 Å away from the site. At a charge of 0, its 2 nearest H (at first 1.00 Å away) move about 0.6 Å inwards.", "At a charge of +2, DD-RSH-CAM leaves a force of 1.6 eV/Å, net of any in the perfect cell, on an atom, so that state might gain up to some tenths of an eV by relaxing.", "No run was made at a negative charge, since the search stops where PBEsol shows no level of the defect's own for more electrons, so such a state isn't ruled out."]}, "run_times": {"this_property": ["Our DFT code, r²SCAN DFPT permittivity and Born charges with their ground state (19 atoms, 60 k-points, further k-points of its own for the field's response): 14 s on 16 vCPUs (AMD EPYC).", "Our DFT code, RPA@r²SCAN dielectric matrix at one q-point with its ground state (19 atoms, 4 k-points, 771 empty bands, 150 eV screening cutoff): 24 s on 16 vCPUs (Intel Xeon).", "Our DFT code, DD-RSH-CAM single point (19 atoms, 36 k-points): 35 s on 16 vCPUs (Intel Xeon).", "Our DFT code, DD-RSH-CAM's screened stand-in single point with band energies (19 atoms, 36 k-points, bands at 1 k-point): 55 s on 16 vCPUs (Intel Xeon).", "Our DFT code, r²SCAN single point (19 atoms, 60 k-points): 15 s on 4 vCPUs (Intel Xeon).", "Our DFT code, HSE06 single point with band energies (19 atoms, 36 k-points, bands at 1 k-point): 45 s on 16 vCPUs (Intel Xeon).", "Our DFT code, r²SCAN single point with band energies (19 atoms, 120 k-points, bands at 4 k-points): 6 s on 16 vCPUs (Intel Xeon).", "Our DFT code, r²SCAN DFPT Γ-point phonons, permittivity and Born charges with their ground state (19 atoms, 60 k-points, further k-points of its own for the field's response): 32 s on 16 vCPUs (AMD EPYC).", "pydefect, finite-size charge corrections, 10 runs: 2 to 4 s each on 4 vCPUs, summing to 24 s.", "Its runs, timed or not, include those on the perfect crystal, and the semilocal search for the defect's structures."]}}